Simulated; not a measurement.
{"material": "amorphous In₃₁Zn₂₇Sn₂₃Si₁₉ oxide", "family": "amorphous oxide semiconductors", "design": {"base": "Sn", "second": "Si", "second_percent": 19, "third": "Zn", "third_percent": 27, "fourth": "In", "fourth_percent": 31}, "nominal_atomic_percent": {"In": 12.04, "O": 61.17, "Si": 7.38, "Sn": 8.93, "Zn": 10.49}, "method": "One cell of this glass, which learned potentials quenched from the melt and DFT then relaxed. One cell's values scatter about the glass's. Springs kept the hot anions from pairing. So fast a quench leaves more disorder than a real glass has, and the composition may really crystallise or unmix. VASP then calculated the cells in r²SCAN+rVV10 at one k-point, without spin. A cell counts as relaxed if no force is over 0.15 eV/Å. A learned potential proposes how the ions follow a strain or a field, and directions in which it slides are pinned. That can leave one cell's modulus a fifth too high. The moduli are Voigt's averages, an upper bound. Neighbours are counted within 1.32 times the cation's usual distance to its three nearest anions, and their means are over the cations. The mean bond length averages each kind of bond's median. The formation energy is from the elements' crystals and molecules, whose runs had their own cutoff and k-meshes, with no correction. The electrons' responses are plain r²SCAN's. ε∞ is from our DFT code, by perturbation theory on a 3×3×3 mesh, with the cells as VASP had relaxed them. The ions' part of κ is VASP's, with Born charges from a finite field at one k-point. The spectrum is VASP's, of independent electrons on a 3×3×3 mesh, with the empty bands raised by HSE06's shift. Tauc's line is fitted where α is 30,000 to 200,000 per cm, and no gap is given where it ends well below the cells' lowest transitions. The index is at 633 nm, from our DFT code's ε∞, with that spectrum's dispersion.", "check_against_measurements": {"summary": "Against measurements on dense films and bulk glasses of oxides and oxynitrides, this method's mean error, and its root-mean-square error in a change, were: density 1% low and 5% (45 cases); Young's modulus 18% low and 21% (29 cases); index 1% high and 3% (34 cases); dielectric constant κ 3% low and 37% (76 cases); Tauc gap 13% low and 23% (31 cases, and 1 with no value). Over amorphous materials of all sorts, they were 1% high and 2% for 50 bond lengths, and 1% high and 13% for 53 coordination numbers. No formation energy or thermal conductivity was compared. Those cases had ε∞ from VASP's finite field at one k-point, so the index and κ with our DFT code's ε∞ haven't been compared with measurements.", "properties": {"density": {"bar": "met", "least_change_taken_as_resolved": "12%"}, "Young's modulus": {"bar": "missed, with an error in a change of 21% (23% among films), against a bar of 11% and 64% for predicting no change", "least_change_taken_as_resolved": "26%"}, "refractive index": {"bar": "missed, with an error in a change of 4.1% among films, against a bar of 3.5% and 19% for predicting no change", "least_change_taken_as_resolved": "7%"}, "dielectric constant κ": {"bar": "missed, with an error in a change of 37% (45% among films), against a bar of 15% and 90% for predicting no change", "least_change_taken_as_resolved": "57%"}, "mean bond length": {"bar": "missed, with an error in a change of 2.7% among films, against a bar of 2% and 22% for predicting no change", "least_change_taken_as_resolved": "4%"}, "mean coordination number": {"bar": "missed, with an error in a change of 13% (15% among films), against a bar of 10% and 69% for predicting no change", "least_change_taken_as_resolved": "17%"}}}, "atoms_in_the_cell": {"In": 12, "O": 61, "Si": 7, "Sn": 9, "Zn": 11}, "density_g_per_cm3": 5.576, "youngs_modulus_gpa": 99.453, "mean_coordination": 4.974, "mean_bond_length_angstrom": 2.021, "formation_energy_ev_per_atom": -1.964, "static_dielectric_constant": 11.796, "refractive_index": 1.972, "bulk_modulus_gpa": 84.94, "shear_modulus_gpa": 38.109, "electronic_dielectric_constant": 3.738, "hse06_gap_between_levels_at_gamma_ev": 2.724, "failures": [], "structure_from_the_learned_potential": {"cubic_cell_side_angstrom": 10.934, "positions_angstrom": {"In": [[3.047, 8.126, 8.043], [9.624, 7.552, 6.345], [7.861, 10.03, 1.566], [2.848, 8.837, 0.633], [8.054, 5.188, 0.059], [4.361, 5.051, 9.79], [0.886, 2.735, 5.931], [5.313, 5.131, 2.025], [5.475, 1.98, 3.964], [10.136, 4.843, 3.947], [2.37, 0.425, 7.851], [6.777, 2.349, 0.952]], "O": [[9.258, 9.545, 5.803], [3.385, 7.135, 3.356], [1.524, 0.542, 5.605], [7.214, 9.082, 10.686], [6.211, 6.215, 3.628], [2.606, 3.937, 6.402], [4.244, 1.613, 8.327], [9.586, 6.532, 10.455], [8.965, 6.569, 4.664], [1.194, 2.061, 7.897], [4.865, 8.918, 1.488], [8.931, 10.808, 3.245], [5.222, 3.683, 5.197], [6.963, 8.81, 3.407], [9.901, 9.577, 9.232], [6.827, 6.683, 1.091], [0.34, 4.95, 9.024], [3.178, 4.397, 2.653], [0.136, 1.81, 10.5], [9.064, 2.951, 3.569], [8.078, 3.761, 5.803], [5.045, 1.459, 0.031], [4.602, 1.123, 5.776], [5.094, 4.348, 7.954], [9.075, 2.187, 8.103], [1.927, 2.541, 1.394], [2.91, 10.678, 1.786], [2.728, 0.716, 10.084], [6.26, 0.593, 2.449], [0.574, 0.279, 2.558], [4.003, 8.643, 9.875], [6.175, 3.361, 2.636], [4.012, 9.93, 4.42], [0.937, 6.065, 3.652], [3.787, 9.973, 7.14], [1.142, 9.145, 4.19], [0.961, 3.171, 3.782], [0.99, 9.859, 10.9], [9.223, 8.402, 1.94], [3.163, 3.318, 10.026], [3.232, 1.819, 3.571], [8.105, 0.727, 0.293], [6.002, 6.728, 9.214], [0.753, 7.186, 6.466], [1.444, 9.531, 8.273], [8.951, 5.395, 2.216], [6.408, 6.252, 6.633], [10.673, 4.503, 6.19], [0.852, 7.549, 9.694], [1.008, 5.402, 0.504], [3.043, 6.085, 8.407], [3.512, 7.377, 6.083], [7.943, 5.037, 8.674], [1.408, 7.882, 1.63], [8.558, 3.23, 0.185], [9.931, 1.612, 5.508], [5.961, 4.314, 0.111], [8.283, 7.506, 7.935], [3.966, 6.285, 0.683], [7.347, 1.328, 5.017], [6.182, 9.845, 5.921]], "Si": [[0.455, 9.149, 9.523], [2.317, 3.011, 2.871], [4.682, 10.414, 5.867], [0.207, 6.099, 10.212], [7.142, 6.31, 8.071], [8.564, 2.424, 5.055], [3.886, 1.866, 9.918]], "Sn": [[5.652, 7.884, 10.857], [2.186, 6.073, 1.981], [1.974, 7.381, 4.812], [4.326, 2.967, 6.805], [7.699, 10.245, 4.707], [9.181, 1.745, 9.938], [1.396, 0.781, 0.714], [8.013, 7.019, 2.867], [2.293, 10.854, 3.79]], "Zn": [[5.054, 8.133, 3.439], [0.002, 8.895, 2.539], [8.683, 8.235, 9.774], [4.806, 0.002, 1.404], [9.159, 4.023, 7.504], [10.122, 1.438, 3.142], [6.686, 5.009, 5.14], [10.699, 10.72, 5.752], [4.456, 5.865, 6.834], [1.202, 3.22, 9.492], [1.357, 5.372, 7.319]]}}, "structure_relaxed_by_dft": {"cubic_cell_side_angstrom": 10.891, "positions_angstrom": {"In": [[2.984, 8.092, 8.003], [9.6, 7.485, 6.333], [7.803, 9.983, 1.594], [2.825, 8.784, 0.656], [8.016, 5.159, 0.043], [4.343, 5.04, 9.743], [0.88, 2.722, 5.915], [5.28, 5.111, 2.019], [5.473, 1.963, 3.945], [10.086, 4.811, 3.93], [2.361, 0.437, 7.817], [6.782, 2.343, 0.948]], "O": [[9.244, 9.484, 5.826], [3.357, 7.122, 3.323], [1.551, 0.556, 5.587], [7.151, 9.083, 10.644], [6.18, 6.203, 3.607], [2.604, 3.916, 6.356], [4.246, 1.61, 8.289], [9.528, 6.528, 10.422], [8.935, 6.547, 4.632], [1.178, 2.07, 7.884], [4.847, 8.883, 1.489], [8.935, 10.724, 3.267], [5.211, 3.673, 5.165], [6.945, 8.782, 3.41], [9.828, 9.62, 9.24], [6.797, 6.664, 1.068], [0.293, 4.936, 8.97], [3.169, 4.392, 2.655], [0.13, 1.804, 10.471], [9.013, 2.923, 3.548], [8.054, 3.743, 5.786], [5.05, 1.458, 0.03], [4.6, 1.103, 5.753], [5.097, 4.33, 7.917], [9.004, 2.149, 8.044], [1.943, 2.535, 1.381], [2.907, 10.634, 1.789], [2.732, 0.706, 10.046], [6.25, 0.588, 2.437], [0.569, 0.261, 2.538], [3.952, 8.604, 9.83], [6.17, 3.354, 2.627], [4.019, 9.866, 4.41], [0.935, 6.016, 3.653], [3.77, 9.924, 7.131], [1.135, 9.127, 4.202], [0.947, 3.143, 3.762], [0.989, 9.822, 10.861], [9.175, 8.362, 1.897], [3.152, 3.311, 9.984], [3.236, 1.812, 3.561], [8.117, 0.703, 0.33], [5.961, 6.707, 9.161], [0.774, 7.169, 6.457], [1.387, 9.522, 8.212], [8.914, 5.356, 2.191], [6.396, 6.254, 6.582], [10.63, 4.501, 6.163], [0.813, 7.539, 9.624], [1.01, 5.377, 0.472], [3.006, 6.053, 8.374], [3.51, 7.363, 6.047], [7.907, 5.015, 8.633], [1.35, 7.853, 1.632], [8.532, 3.201, 0.109], [9.909, 1.591, 5.49], [5.93, 4.291, 0.107], [8.265, 7.484, 7.923], [3.932, 6.271, 0.673], [7.322, 1.298, 5.013], [6.175, 9.775, 5.939]], "Si": [[0.426, 9.147, 9.484], [2.315, 3.002, 2.866], [4.68, 10.352, 5.866], [0.183, 6.087, 10.158], [7.113, 6.295, 8.03], [8.535, 2.398, 5.046], [3.886, 1.862, 9.877]], "Sn": [[5.611, 7.862, 10.8], [2.155, 6.052, 1.969], [1.964, 7.354, 4.788], [4.323, 2.953, 6.768], [7.696, 10.176, 4.734], [9.153, 1.666, 9.867], [1.399, 0.779, 0.709], [7.98, 6.988, 2.839], [2.307, 10.81, 3.782]], "Zn": [[5.036, 8.113, 3.444], [10.857, 8.934, 2.533], [8.629, 8.236, 9.757], [4.799, 10.889, 1.377], [9.138, 4.004, 7.495], [10.076, 1.427, 3.105], [6.677, 4.994, 5.106], [10.69, 10.654, 5.718], [4.441, 5.849, 6.798], [1.19, 3.232, 9.484], [1.359, 5.341, 7.288]]}}, "run_times": ["r²SCAN response to a field in our DFT code, 4 runs (98 to 103 atoms): 26 to 41 s each on one H100."]}